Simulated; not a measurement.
{"formula": "Mn2Fe", "space_group": "Cmcm", "property": "Bader charges", "method": {"name": "r²SCAN, with Bader's analysis of the density", "program": "our DFT code", "known_error": "In our tests on over 100 crystals, our DFT code's and VASP's mean charges of an element differed by 0.01 e in the median, and by about 0.3 e at most, in perchlorates, where our DFT code's match a calculation with all the electrons."}, "notes": ["Sites are numbered by element in the order of the structure's list, and are given only where an element's atoms differ by 0.05 e or more.", "A Bader charge is not an oxidation state: in a salt it's usually smaller, and in an alloy it also counts how the atoms share the space.", "Our own script averages the atoms' charges, and gives any maximum of the density on a bond between two like atoms of a non-metal or metalloid to those atoms.", "Electrons between the atoms, as in an electride, count as an atom's unless the density has a maximum there.", "The remaining notes are on the crystal's structure and ground state.", "r²SCAN puts the magnetic metals Cr, Fe and Co too low in energy beside many of their compounds, so one that has been made can seem unstable, most of all where that element is among its competing phases.", "r²SCAN can give a metal moments that are too large, or that the real one lacks, and can choose the wrong order.", "r²SCAN's large moments on Mn made several metals' volumes over 5% too large in our tests."], "caution": "The crystal's structure or ground state is in some doubt; see the notes after the results.", "values": {"mean_charges_e": {"Mn": 0.07, "Fe": -0.14}, "charges_of_unlike_sites_e": {"Mn1": 0.12, "Mn2": 0.02}, "mean_basin_volumes_Å3": {"Mn": 13.6, "Fe": 13.5}}, "structure": {"cell": {"a": 2.682, "b": 13.938, "c": 4.349}, "sites": [["Mn", "4c", 0, 0.0603, 0.25], ["Mn", "4c", 0, 0.388, 0.25], ["Fe", "4c", 0, 0.7309, 0.25]], "relaxed_in": "r²SCAN", "starting_structure": "a calculated one from the Alexandria database"}, "ground_state": {"method": "r²SCAN", "program": "our DFT code", "energy_above_hull_meV_per_atom": 100, "magnetic_order": "ferrimagnetic"}, "notes_on_the_results": {"notes": ["The remaining notes are on the crystal's structure and ground state.", "Another structure of this formula, one from Alexandria in space group I4/mmm, lies 50 meV per atom below the crystal."]}, "run_times": {"this_property": ["Our DFT code, r²SCAN single point with Bader charges (6 atoms, 1,120 k-points, spin-polarised): 79 s on 4 vCPUs (AMD EPYC)."]}}